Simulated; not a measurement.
{"formula": "C6H10NNaO9S", "space_group": "P-1", "property": "spin–orbit splittings at the band edges", "method": {"name": "r²SCAN with spin–orbit coupling", "program": "dft", "known_error": "In our tests on 11 semiconductors with no atom heavier than tellurium, r²SCAN's split-off energies were typically 5% under the measured ones (in Carrier and Wei, arXiv:cond-mat/0403409), while its gaps are usually too narrow, and its spin splittings have had only one test against measurement (Sakano et al., arXiv:1205.3005)."}, "notes": ["The bands, and so the gap, were made self-consistent with spin–orbit coupling, with no atom moved.", "The crystal has an inversion, which with time reversal keeps every level twofold, so no band's spins are split.", "Coordinates of k are in the reciprocal axes of the conventional cell.", "The remaining notes are on the crystal's structure and ground state.", "The gap in r²SCAN+rVV10 is typically 20 to 30% too narrow, by our tests."], "structure": {"cell": {"a": 5.352, "b": 7.835, "c": 12.513, "alpha": 95.85, "beta": 94.92, "gamma": 96.77}, "sites": [["Na", "2i", 0.0707, 0.2867, 0.166], ["C", "2i", 0.2271, 0.844, 0.3954], ["C", "2i", 0.3102, 0.778, 0.301], ["C", "2i", 0.3443, 0.8188, 0.4967], ["C", "2i", 0.3617, 0.3436, 0.5994], ["C", "2i", 0.445, 0.275, 0.5029], ["C", "2i", 0.4838, 0.3176, 0.6964], ["O", "2i", 0.131, 0.7378, 0.0154], ["O", "2i", 0.1387, 0.397, 0.4077], ["O", "2i", 0.1877, 0.5086, 0.7917], ["O", "2i", 0.2441, 0.8878, 0.581], ["O", "2i", 0.2583, 0.9123, 0.7934], ["O", "2i", 0.308, 0.0875, 0.0711], ["O", "2i", 0.2941, 0.2547, 0.874], ["O", "2i", 0.367, 0.2349, 0.3181], ["O", "2i", 0.3869, 0.4972, 0.1194], ["N", "2i", 0.3079, 0.3048, 0.4046], ["H", "2i", -0.0179, 0.7252, 0.0554], ["H", "2i", 0.0684, 0.9182, 0.3952], ["H", "2i", 0.2319, 0.6503, 0.0393], ["H", "2i", 0.2156, 0.7992, 0.2243], ["H", "2i", 0.2027, 0.4171, 0.5963], ["H", "2i", 0.2518, 0.965, 0.0459], ["H", "2i", 0.2497, 0.0353, 0.8105], ["H", "2i", 0.3207, 0.8684, 0.653], ["H", "2i", 0.346, 0.1426, 0.0074], ["H", "2i", 0.4106, 0.8949, 0.8386], ["S", "2i", 0.3861, 0.406, 0.8193]], "relaxed_in": "r²SCAN+rVV10", "starting_structure": "a measured one from the Crystallography Open Database"}, "values": {"r²SCAN_gap_without_the_coupling_eV": 2.54, "r²SCAN_gap_with_the_coupling_eV": 2.54, "valence_top_at": "near k = (0.49, −0.53, 0)", "conduction_bottom_at": "near k = (0.42, 0.33, −0.5)", "valence_spin_splitting_meV": 0, "valence_spin_splitting_coefficient_α_eV_Å": 0, "conduction_spin_splitting_meV": 0, "conduction_spin_splitting_coefficient_α_eV_Å": 0}, "ground_state": {"method": "r²SCAN+rVV10", "program": "dft", "energy_above_hull_meV_per_atom": 244, "magnetic_order": "none"}, "notes_on_the_results": {"notes": ["Without the coupling, neither edge is a threefold level that lies clear of the other bands, so no split-off energy is given.", "The remaining notes are on the crystal's structure and ground state.", "Its volume ends 7% smaller than in the measured structure from which it began. The calculation leaves out thermal and zero-point expansion."]}, "run_times": {"this_property": ["r²SCAN single point, 2 runs (56 atoms): 11 s (18 k-points) and 19 s (80 k-points) on 16 vCPUs (AMD EPYC).", "r²SCAN single point with band energies, 2 runs (56 atoms, 18 k-points): 23 s (bands at 38 k-points) and 29 s (bands at 111 k-points) on 16 vCPUs (AMD EPYC).", "r²SCAN+SOC single point with band energies (56 atoms, 18 k-points, with a search for the band edges over many further k-points): 45 s on 16 vCPUs (AMD EPYC).", "Together these used 34 vCPU-minutes."]}}